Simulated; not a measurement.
{"formula": "Li(NH3)I", "space_group": "Cmc2_1", "property": "quasiparticle band gap", "method": {"name": "G₀W₀ from r²SCAN, without phonons or spin–orbit coupling, but for the values that name the coupling", "program": "dft", "known_error": "In our tests on 16 semiconductors with heavy atoms, none an oxide, G₀W₀ from r²SCAN missed the measured band gap by 0.2 eV on average without spin–orbit coupling, and by 0.13 with it."}, "notes": ["For the gap with spin–orbit coupling, each band edge is moved as the coupling moves it in r²SCAN.", "Excitons absorb light below this gap: in our calculations on halides by 0.1 eV in a network with a narrow gap, as in PbI₂, and by 0.5 to 2.3 eV where the gap is wide or the complexes are separate, as in NaCl, LiF and Cs₂TiBr₆.", "The DFT code gives the quasiparticle levels, and our own scripts extrapolate them in plane waves and k-points and interpolate them onto a denser mesh of k-points."], "values": {"band_gap_eV": 6.83, "gap_type": "direct", "valence_top_at": "Γ", "conduction_bottom_at": "Γ", "least_direct_gap_eV": 6.83, "numerical_error_eV": 0.06, "quasiparticle_weight_at_valence_top": 0.82, "quasiparticle_weight_at_conduction_bottom": 0.86, "gap_between_the_same_states_in_r²SCAN_eV": 4.78, "gap_between_the_same_states_with_bare_exchange_eV": 11.2, "band_gap_with_spin_orbit_eV": 6.54, "least_direct_gap_with_spin_orbit_eV": 6.54}, "structure": {"cell": {"a": 4.523, "b": 14.207, "c": 5.894}, "sites": [["Li", "4a", 0, 0.1739, 0], ["N", "4a", 0, 0.0726, 0.235], ["H", "4a", 0, 0.1023, 0.3921], ["H", "8b", 0.179, 0.0292, 0.2305], ["I", "4a", 0, 0.3468, 0.2243]], "relaxed_in": "r²SCAN+rVV10", "starting_structure": "a calculated one from the Materials Project"}, "ground_state": {"method": "r²SCAN+rVV10", "program": "dft", "energy_above_hull_meV_per_atom": 0, "band_gap_eV": 4.69, "band_gap_with_spin_orbit_eV": 4.4, "magnetic_order": "none"}, "notes_on_the_results": {"notes": ["G₀W₀ starts from r²SCAN without rVV10, whose gap on this structure is 4.78 eV.", "On 32 k-points, with the screening and the empty bands cut off at 100 eV, G₀W₀'s gap is an unconverged 6.74 eV. Extrapolating the mesh, from 16 and 32 points, changes that by 0.00 eV. Extrapolating the basis, by runs with harder PAW files and cutoffs of up to 260 eV on a coarser mesh, and by a remainder that is fitted to higher cutoffs in small cells, changes it by +0.10 eV. The numerical error is about ±0.06 eV, mostly from the basis.", "The remaining notes are on the crystal's structure and ground state.", "The crystal's relaxation began in space group P2_1 with 12 atoms in the primitive cell, and ended within 0.03 Å of the higher symmetry of space group Cmc2_1."]}, "run_times": {"this_property": ["G₀W₀@r²SCAN quasiparticle energies with their ground state, 5 runs (12 atoms): from 16 s (4 k-points, 458 bands, 100 eV screening cutoff) to 51 s (32 k-points, 458 bands, 100 eV screening cutoff) on 4 vCPUs (AMD EPYC), summing to 2.4 min.", "G₀W₀@r²SCAN quasiparticle energies with their ground state (12 atoms, 4 k-points, 1,831 bands, 260 eV screening cutoff): 24 s on 16 vCPUs (AMD EPYC).", "r²SCAN+rVV10 single point with band energies (12 atoms, 54 k-points, bands at 11 k-points): 7 s on 4 vCPUs (AMD EPYC).", "r²SCAN single point, 2 runs (12 atoms): 11 s (54 k-points) and 39 s (200 k-points) on 4 vCPUs.", "r²SCAN single point with band energies (12 atoms, 54 k-points, bands at 120 k-points): 8 s on 16 vCPUs (AMD EPYC).", "r²SCAN single point with band energies (12 atoms, 54 k-points, bands at 5 k-points): 22 s on 4 vCPUs (Intel Xeon).", "r²SCAN+SOC single point with band energies (12 atoms, 54 k-points, with a search for the band edges over many further k-points): 11 s on 16 vCPUs (AMD EPYC).", "Together these used 26 vCPU-minutes."]}}